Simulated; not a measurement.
{"formula": "HgGa4As4Se", "space_group": "R3m", "property": "point defect", "of": {"defect": "As vacancy", "site": ["As", "3a", 0, 0, 0.0503]}, "method": {"name": "DD-RSH-CAM supercell at one k-point, with the atoms held where r²SCAN+rVV10 left them after a search in PBEsol, and corrected for its size", "program": "VASP 6.6.1, with our DFT code for the band gap and the permittivities, and pydefect 0.10.1 for the correction", "known_error": "Seven anion vacancies' levels were 0.2 eV from measured ones on average."}, "notes": ["Charges from +3 to −3 were calculated, in a supercell of 70 atoms whose images lie 10.7 Å apart. There, at one mean-value k-point, away from Γ, VASP relaxed 21 defect structures with PBEsol, and then, with r²SCAN+rVV10, the best at each charge that the defect held. A relaxation stops, often at its first step in the second functional, once it is predicted to gain under 4 meV more in the first or 8 meV in the second, and that gain is counted. One that runs out of steps may have up to 50 meV left. The size correction (after Kumagai and Oba) uses a static permittivity of 14.7 to 15.8 by axis. Of three sites it is on the one that is lowest at a charge of +3, by 1.08 and 1.26 eV in PBEsol. Its other charges were started only there, and on another site its levels may differ. Of the four sites that As has, only three were calculated.", "VASP then ran DD-RSH-CAM on four of the defect's structures and on the perfect cell, with the atoms held. Those are the states that were stable in r²SCAN or might become so, and the hybrid hasn't tested any other charge. The valence-band top is the perfect cell's highest level, moved by r²SCAN's step from its k-point to the true top, and the gap of 1.2 eV is DD-RSH-CAM's by our DFT code. These values leave out spin–orbit coupling, which narrows the ground state's gap by 0.11 eV. DD-RSH-CAM's share of exact exchange falls from 100% at short range to 8% at long range, which is the inverse of the crystal's electronic permittivity, and is half way between at 0.4 Å.", "The remaining notes are on the crystal's structure and ground state.", "Without spin–orbit coupling, a narrow gap in r²SCAN+rVV10 of a compound of Sb, Te, Hg or Tl can be too wide as well as too narrow.", "With spin–orbit coupling a gap in r²SCAN+rVV10 is usually too narrow, so it needn't be nearer the real one than the gap without."], "caution": "Some of these results are doubtful; see the notes after them.", "values": {"host_band_gap_eV": 1.15, "further_charges_may_be_stable": true}, "structure": {"cell": {"a": 4.026, "c": 50.365}, "sites": [["Hg", "3a", 0, 0, 0], ["Ga", "3a", 0, 0, 0.1949], ["Ga", "3a", 0, 0, 0.3992], ["Ga", "3a", 0, 0, 0.5925], ["Ga", "3a", 0, 0, 0.7971], ["As", "3a", 0, 0, 0.0503], ["As", "3a", 0, 0, 0.2436], ["As", "3a", 0, 0, 0.4479], ["As", "3a", 0, 0, 0.8457], ["Se", "3a", 0, 0, 0.6402]], "relaxed_in": "r²SCAN+rVV10", "starting_structure": "a calculated one, made by putting other elements into a structure from the Materials Project or the Crystallography Open Database and relaxing it with the learned potential PET-OMat"}, "ground_state": {"method": "r²SCAN+rVV10", "program": "our DFT code", "energy_above_hull_meV_per_atom": 17, "magnetic_order": "none"}, "notes_on_the_results": {"notes": ["As the Fermi level rises through the gap, the defect's charge goes from +1 to 0, then −1. (+1/0) lies 0.66 eV above the valence-band top and 0.50 eV below the conduction-band bottom. (0/−1) lies 0.90 eV above the valence-band top and 0.25 eV below the conduction-band bottom.", "Counting from the valence-band top, the study from r²SCAN+rVV10's energies, in HSE06's gap of 1.0 eV, has (+1/0) at 0.31 eV; (0/−1) at 0.57 eV. That puts (+1/0) 0.68 eV and (0/−1) 0.41 eV below HSE06's conduction-band bottom.", "At a charge of +1, one Hg atom nearby moves 2.5 Å, into the empty site, and then has 3 Ga at 2.82 to 2.88 Å. At a charge of 0, with one unpaired electron and 57% of the atoms' spin on two Ga and one Hg, one Hg atom nearby moves 2.6 Å, into the empty site, and then has 3 Ga at 2.63 to 2.76 Å. At a charge of −1, one Hg atom nearby moves 2.6 Å, into the empty site, and then has 3 Ga at 2.49 to 2.68 Å.", "Not every starting structure settled in the search for a distortion that traps an electron at a charge of +1, so a lower state at a charge of 0 may have been missed.", "At a charge of +1, 0 and −1 it has in effect become Hg on As's site beside a vacancy of Hg. No barrier to that change was calculated, so a plain vacancy may persist, with other levels. Only the nearest neighbours are listed, so longer bonds may be left out.", "The study in r²SCAN has these doubts, which the hybrid hasn't tested. With the Fermi level at the valence-band top, Se on As's site and a distant vacancy of Se together cost 1.3 eV less, so there this vacancy may turn into such a pair."]}, "run_times": {"this_property": ["Our DFT code, r²SCAN DFPT permittivity and Born charges with their ground state (10 atoms, 196 k-points, further k-points of its own for the field's response): 2.5 min on 16 vCPUs (AMD EPYC).", "Our DFT code, RPA@r²SCAN dielectric matrix at one q-point with its ground state (10 atoms, 4 k-points, 983 empty bands, 150 eV screening cutoff): 21 s on 16 vCPUs (AMD EPYC).", "Our DFT code, DD-RSH-CAM single point (10 atoms, 100 k-points): 1.9 min on 16 vCPUs (AMD EPYC).", "Our DFT code, r²SCAN single point, 2 runs (10 atoms): 11 s (49 k-points) and 15 s (196 k-points) on 4 vCPUs (AMD EPYC).", "Our DFT code, r²SCAN single point with band energies (10 atoms, 121 k-points, bands at 88 k-points): 20 s on 16 vCPUs (AMD EPYC).", "Our DFT code, r²SCAN single point with band energies (10 atoms, 121 k-points, bands at 3 k-points): 15 s on 4 vCPUs (AMD EPYC).", "Our DFT code, HSE06 single point (10 atoms, 100 k-points): 1.9 min on 16 vCPUs (AMD EPYC).", "Our DFT code, r²SCAN single point with band energies (10 atoms, 100 k-points, bands at 4 k-points): 12 s on 4 vCPUs (AMD EPYC).", "Our DFT code, r²SCAN DFPT Γ-point phonons, permittivity and Born charges with their ground state (10 atoms, 196 k-points, further k-points of its own for the field's response): 3.1 min on 16 vCPUs (AMD EPYC).", "pydefect, finite-size charge corrections, 32 runs: 2 to 4 s each on 4 vCPUs, summing to 81 s.", "Its runs, timed or not, include those on the perfect crystal, and the semilocal search for the defect's structures."]}}